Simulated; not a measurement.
{"formula": "MgMnB2O5", "space_group": "P-1", "property": "band gap and magnetic moments under pressure", "method": {"name": "r²SCAN+U (U = 1.7 eV on Mn), from cells of slightly less and more volume with the shape and atoms relaxed, at 0 K", "program": "dft", "known_error": "In our tests of r²SCAN on nine mostly stiff crystals without moments, the gap's dE/d ln V was on average 1.0 eV from the measured one and its dE/dP 7 meV per GPa, though a soft crystal's error per GPa can be many times that, and those tests say nothing of a magnet's slopes."}, "notes": ["The remaining notes are on the crystal's structure and ground state.", "In our tests on oxides of divalent Mn or Ni, the gap in r²SCAN with a U was mostly too narrow, by up to 1.8 eV.", "r²SCAN+U can choose the wrong magnetic order, or give one to a crystal that really has none."], "values": {"gap_slope_with_pressure_meV_per_GPa": 18.7, "gap_slope_with_log_volume_eV": -2.15, "least_direct_gap_slope_with_log_volume_eV": -2.02, "log_moment_slope_with_log_volume": 0.07, "hydrostatic_bulk_modulus_GPa": 115}, "structure": {"cell": {"a": 3.18, "b": 6.181, "c": 9.411, "alpha": 104.24, "beta": 89.98, "gamma": 92.13}, "sites": [["Mg", "2i", 0.2316, 0.3699, 0.0987], ["Mn", "2i", 0.2527, 0.7826, 0.6375], ["B", "2i", 0.3168, 0.3196, 0.6536], ["B", "2i", 0.3256, 0.8793, 0.165], ["O", "2i", 0.2117, 0.0905, 0.174], ["O", "2i", 0.2432, 0.2822, 0.5085], ["O", "2i", 0.2644, 0.52, 0.7512], ["O", "2i", 0.2645, 0.6953, 0.0519], ["O", "2i", 0.4681, 0.1407, 0.7044]], "relaxed_in": "r²SCAN+U (U = 1.7 eV on Mn)", "starting_structure": "a calculated one from the Materials Project"}, "ground_state": {"method": "r²SCAN+U", "program": "dft", "energy_above_hull_meV_per_atom": 0, "band_gap_eV": 4.1, "magnetic_order": "antiferromagnetic"}, "notes_on_the_results": {"notes": ["With 2% less and more volume (steps of 0.02 in ln V), and the shape and atoms relaxed, in the same magnetic order, the pressure changes by +2.39 and −2.20 GPa, which is a bulk modulus of 115 GPa. Each 1% of volume changes a by 0.53%, b by 0.28% and c by 0.23%, and the angles too.", "The r²SCAN+U gap changes by +42 meV when squeezed and by −44 meV when stretched, so dE/d ln V is −2.15 eV and dE/dP is 18.7 meV per GPa.", "The least direct gap changes by +41 meV when squeezed and by −40 meV when stretched, so its dE/d ln V is −2.02 eV and its dE/dP is 17.6 meV per GPa.", "The integral of the spin density's size, which is 0.54 μB per atom, changes by −0.14% when squeezed and by +0.13% when stretched, so d ln m/d ln V is 0.07."]}, "run_times": {"this_property": ["r²SCAN+U relaxation in a fixed cell, 9 runs (36 atoms, 120 k-points, spin-polarised): from 58 s (3 steps) to 2.1 min (4 steps) on 16 vCPUs (AMD EPYC), summing to 14 min.", "r²SCAN+U single point with band energies, 3 runs (36 atoms, 120 k-points, spin-polarised): from 45 s to 57 s (both of those: bands at 76 k-points) on 16 vCPUs (AMD EPYC), summing to 2.5 min.", "Together these used 4.3 vCPU-hours."]}}